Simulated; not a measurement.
{"fragment": "CH2CHCC", "formula": "C4H3", "face": "RuAl(110)", "about": "Part of a network of reactions for the thermal atomic layer deposition of RuAl on itself. The slab was cut from the crystal at rev-vdW-DF2's lattice (a = 2.993 Å), and is 6.3 Å thick, with its lowest 50% of atoms held and Al and Ru outermost. In rev-vdW-DF2 its surface energy is 42% above that of the lowest face that was tried, (100), at chemical potentials midway between those of the film's equilibria with its two neighbouring solids. In rev-vdW-DF2's tests of this slab with Cl, CO and an adatom, a finer k-mesh than the energies' moved an energy of adsorption by up to 0.007 eV (0.4%), a wider cell (where the site was the same) by 0.01 eV (0.6%), and more held layers by 0.05 eV (2.7%), where the percentages are of those energies' mean size. The clean slab has no moment in rev-vdW-DF2, but r²SCAN+rVV10 has a magnetic state that is 1 meV an atom lower, which isn't used.", "method": "Plane-wave PAW DFT. rev-vdW-DF2 made the structures and vibrations, from starts that learned potentials proposed, and r²SCAN+rVV10, optB88-vdW and RPBE are single points on those structures. optB88-vdW is close kin to rev-vdW-DF2, so their agreement shows little, and RPBE has no dispersion, so it binds large fragments too weakly. A star marks what is adsorbed. Each fragment is alone in its cell on a clean face, where a film that grows is crowded and rough. Energies are electronic, with no zero-point energy unless they say so. The slab is Al32Ru32, with its lowest 32 atoms held, in a cell of 1.01 nm² by 22.5 Å, with a dipole correction. Its k-mesh is 2×2 shifted for structures and 3×3 for energies, which are extrapolated from a Gaussian smearing of 0.2 eV. Each energy had a search for lower electronic states. rev-vdW-DF2's also tested for a magnet, and the other methods have spin only where it found one. Free molecules and solids were relaxed in rev-vdW-DF2 too, in cells and meshes of their own, and each method has one cutoff for them and the slab. Atoms count as bonded within 1.22 times the sum of their covalent radii plus 0.1 Å, and hollows of different stacking aren't told apart. Wavenumbers are with the slab held still, so by the reduced mass the stretch of a bond to one of its atoms is too low, by up to about half where that atom is much the lighter.", "search": "The learned potential PET-MAD relaxed 112 starts, which were made by docking it at random sites. It then tried 64 changes to the lowest. Another learned potential relaxed 144 more starts. DFT relaxed 5 of the proposed structures.", "known_errors": ["Against 9 binding energies of H, O and small molecules on Ru, Rh and Ir, derived from measurements, the mean absolute error was 0.33 eV (29% of the mean size) in rev-vdW-DF2, 0.49 (43%) in r²SCAN+rVV10, 0.33 (29%) in optB88-vdW and 0.29 (25%) in RPBE. In rev-vdW-DF2, all of them were too strong. RPBE's error is mostly that of NH₃ and two alkanes, which it binds too weakly or not at all. In rev-vdW-DF2, 7 differences between them of over 0.2 eV (0.61 on average) were 25% off, and 100% had the right sign. So rev-vdW-DF2 missed our pass mark (0.2 eV and 25%, with differences under 50% off and 85% right in sign). Trends between faces are barely tested. No measured case had a halogen, a precursor or a large ligand, or was on Mo or a compound.", "A random 75 early fragments were searched again, about three times as hard and from another seed. In rev-vdW-DF2 that found a state over 0.1 eV lower (3% of a mean formation energy) in 6 of them, by at most 0.8 eV. The larger ones among them had had about 50 to 65 starts on PET-MAD, where later ones have 112."], "first_starts_that_became_something_else_on_PET-MAD": {"CHCH2CC*": 2}, "formation_energy_eV": {"reaction": "4 CH4(g) → CH2CHCC* + 6.5 H2(g)", "rev-vdW-DF2": 4.18, "r²SCAN+rVV10": 4.5, "optB88-vdW": 4.33, "RPBE": 5.58, "range": "1.40 eV, 30% of their mean size (0.32 eV without RPBE)", "signs": "agree"}, "in_rev-vdW-DF2": {"bonded": "C to 1 Al and 2 Ru; C to 1 Al and 1 Ru; C to 1 Ru; C to 2 Ru", "bonds_to_the_slab_Å": {"C1–Ru(s)": [1.96, 2.13], "C1–Al(s)": [2.1], "C2–Ru(s)": [2.19], "C2–Al(s)": [2.2], "C3–Ru(s)": [2.26], "C5–Ru(s)": [2.18, 2.51]}, "own_bonds_Å": {"C1–C2": 1.34, "C2–C3": 1.46, "C3–H4": 1.09, "C3–C5": 1.46, "C5–H6": 1.09, "C5–H7": 1.14}, "bader_charge_e": -1.33, "bader_charges_e": {"C1": -0.64, "C2": -0.48, "C3": -0.11, "H4": 0.06, "C5": -0.22, "H6": 0.05, "H7": -0.0}, "work_function_eV": {"clean": 4.91, "with_it": 4.66}, "d_band_centre_of_the_bonded_atoms_when_clean_eV": -0.83, "largest_move_of_a_slab_atom_Å": 0.31, "wavenumbers_cm-1": "139 223 290 335 388 403 454 517 562 711 788 857 1016 1039 1088 1288 1338 1495 2478 3037 3054", "poses_and_their_eV_above_it_on_the_structures_mesh": [["C to 1 Al and 2 Ru; C to 1 Al and 1 Ru; C to 1 Ru; C to 2 Ru", 0.0], ["C to 1 Al and 2 Ru; C to 1 Al and 1 Ru; C to 1 Ru (×2)", 0.03], ["C to 2 Al and 1 Ru (×2); C to 1 Ru; C to 1 Al and 2 Ru; H to 1 Ru", 0.08], ["C to 2 Al and 2 Ru; C to 1 Al and 1 Ru; C to 1 Ru (×2)", 0.13]], "structure_Å": "C1 0.00 0.00 1.25; C2 1.24 0.40 1.57; C3 2.53 -0.15 1.99; H4 3.14 0.47 2.66; C5 2.81 -1.58 1.94; H6 3.58 -1.95 2.63; H7 1.91 -2.28 1.94; Al(s) 1.19 -0.80 -0.28; Ru(s) -1.42 -0.68 0.08; Ru(s) 0.34 1.76 0.10; Ru(s) 3.72 -0.72 0.16; Ru(s) 2.14 -3.11 0.07"}, "run_times": ["a search for a fragment's poses with the learned potential PET-MAD (71 atoms): 383 s on 16 vCPUs (Intel Xeon).", "relaxations with a learned potential, and not DFT (71 atoms): 19 s on one shared H100.", "rev-vdW-DF2 relaxation of a slab, 6 runs (64 to 71 atoms): 22 to 159 s each on 16 vCPUs (AMD EPYC, Intel Xeon).", "rev-vdW-DF2 single point on a slab, with a search for lower electronic states, 4 runs (64 to 71 atoms): 40 to 566 s each on 16 vCPUs (Intel Xeon).", "r²SCAN+rVV10 single point on a slab, with a search for lower electronic states, 2 runs (64 to 71 atoms): 60 to 95 s each on 16 vCPUs (AMD EPYC).", "optB88-vdW single point on a slab, with a search for lower electronic states, 2 runs (64 to 71 atoms): 60 to 61 s each on 16 vCPUs (Intel Xeon).", "RPBE single point on a slab, with a search for lower electronic states, 2 runs (64 to 71 atoms): 22 to 50 s each on 16 vCPUs (Intel Xeon).", "rev-vdW-DF2 force constants of an adsorbate by finite differences in the DFT code, 2 runs (71 atoms): 273 to 296 s each on 16 vCPUs (AMD EPYC, Intel Xeon)."]}